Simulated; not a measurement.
{"formula": "V4Mo3Pd", "space_group": "P4/mmm", "property": "orbital make-up of the electronic states", "method": {"name": "r²SCAN, with Löwdin's projections of the states", "program": "our DFT code", "known_error": "In our tests on 61 crystals, our DFT code and VASP agreed within 0.05 eV on a centre and 1 point on a share nine times in ten, but another choice of orbitals often changes a share by 10 to 60% of itself, and typically moves a centre by 0.1 eV, or by 0.3 for an early metal's d and 0.7 for a metal's p."}, "notes": ["Our DFT code projects the states on free atoms' orbitals, made orthogonal by Löwdin's method, and our own script averages over energy, so counts and shares are approximate.", "A shell's centre is the mean energy of the middle 80% of its filled states, over all its element's atoms, and its marks are the means around their 10% and 90% points. Its count includes its share of the bonds, so a formally empty shell has one too.", "Energies are from the Fermi level, and states are counted down to −12 eV, or −17 for V 3d and Mo 4d. A shell may have gaps between its marks, so its centre is a mean and needn't be a level. Weight in a distant band can pull a mark far out, and the centre too.", "Densities of states are of both spins, and are converged to about 5%, except beside narrow peaks and in dips. Those at the Fermi level are averaged over about 0.1 eV, so beside a steep edge they take in its tail.", "The rest of the states lies in shells that aren't named, such as most elements' outer s, or in no orbital, as between the atoms. Most metals' empty p shells aren't projected on, so their neighbours' counts and shares take in part of that weight."], "structure": {"cell": {"a": 4.318, "c": 6.105}, "sites": [["V", "4i", 0, 0.5, 0.242], ["Mo", "1a", 0, 0, 0], ["Mo", "1b", 0, 0, 0.5], ["Mo", "1c", 0.5, 0.5, 0], ["Pd", "1d", 0.5, 0.5, 0.5]], "relaxed_in": "r²SCAN", "starting_structure": "a calculated one from the Alexandria database"}, "values": {"filled_shells": {"V 3d": {"electrons_per_atom": 3.8, "centre_eV": -1.97, "lower_mark_eV": -4.1, "upper_mark_eV": -0.5}, "Mo 4d": {"electrons_per_atom": 5.4, "centre_eV": -2.37, "lower_mark_eV": -4.3, "upper_mark_eV": -0.8}, "Pd 4d": {"electrons_per_atom": 9.1, "centre_eV": -4.37, "lower_mark_eV": -5.1, "upper_mark_eV": -2.3}}, "states_at_the_fermi_level_per_eV_per_atom": 0.7, "mean_states_per_eV_per_atom_in_ranges_from_the_fermi_level": {"−1.5 to 0 eV": 1.04, "−0.3 to 0 eV": 0.72, "0 to 0.3 eV": 0.85, "0 to 1.5 eV": 1.0}, "shares_at_the_fermi_level_percent": {"V 3d": 58, "Mo 4d": 22, "Pd 4d": 6, "the rest": 14}, "states_at_the_fermi_level_per_eV_per_atom_of_its_element": {"V 3d": 0.81, "Mo 4d": 0.41, "Pd 4d": 0.36}}, "ground_state": {"method": "r²SCAN", "program": "our DFT code", "energy_above_hull_meV_per_atom": 38, "magnetic_order": "none"}, "notes_on_the_results": {"notes": ["Within 1.5 eV of the Fermi level the density of states, per eV and atom and averaged over about 0.1 eV, is highest (1.55) at −1.10 eV. It stays above half of that from −2.33 to −0.73 eV, which reaches beyond those 1.5 eV. Within 1.5 eV of the Fermi level it is lowest (0.66) at −0.05 eV."]}, "run_times": {"this_property": ["Our DFT code, r²SCAN single point with density of states (8 atoms, 384 k-points, 2,475-point k-mesh for the density of states): 43 s on 4 vCPUs (AMD EPYC)."]}}